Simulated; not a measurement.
{"formula": "Ba3ZnSi2", "space_group": "P2_1/c", "property": "refractive index and optical absorption", "method": {"name": "r²SCAN by independent particles, moved to HSE06's gap, without excitons, local fields, phonons or spin–orbit coupling", "program": "dft", "known_error": "In our tests on 54 crystals with direct gaps over 1.2 eV, it missed the refractive index measured below the gap by 3% on average, while Abbe numbers were about a quarter too high, and absorption near the edge was often only half the measured."}, "notes": ["Coordinates of k are in the reciprocal axes of the conventional cell."], "structure": {"cell": {"a": 8.002, "b": 11.314, "c": 10.596, "beta": 109.53}, "sites": [["Ba", "4e", 0.2068, 0.0245, 0.3872], ["Ba", "4e", 0.2463, 0.0638, 0.9784], ["Ba", "4e", 0.29, 0.7234, 0.1869], ["Zn", "4e", 0.2177, 0.1786, 0.6729], ["Si", "4e", 0.0312, 0.7068, 0.3774], ["Si", "4e", 0.4487, 0.0455, 0.7259]], "relaxed_in": "r²SCAN", "starting_structure": "a calculated one from the Alexandria database"}, "values": {"refractive_index_at_long_wavelengths": 3.48, "electronic_permittivity": 12.1, "refractive_index_at_589_nm": 3.54, "refractive_index_at_589_nm_by_polarisation": {"perpendicular to the bc plane": 3.58, "along b": 3.52, "along c": 3.58}, "birefringence_at_long_wavelengths": 0.453, "birefringence_at_589_nm": 0.06, "abbe_number": null, "onset_of_direct_absorption_at_1_per_μm_eV": 0.95, "onset_above_band_gap_eV": 0.16, "onset_of_direct_absorption_at_10_per_μm_eV": 1.29, "direct_absorption_at_589_nm_per_μm": 40, "efficiency_of_an_ideal_solar_cell_0.5_μm_thick_by_direct_absorption_percent": 24.0}, "ground_state": {"method": "r²SCAN", "program": "dft", "energy_above_hull_meV_per_atom": 42, "magnetic_order": "none"}, "notes_on_the_results": {"notes": ["Every transition is moved up by 0.25 eV, which makes the least direct gap 0.92 eV, as in HSE06. The band gap in HSE06 is 0.80 eV, and without phonons nothing is absorbed between the two.", "The transition across r²SCAN's least direct gap, at a point near k = (0.29, 0.04, −0.27), is weak: its Kane energy 2|p|²/m is 0.03 eV, as a mean over polarisations. The first transition at that point whose mean Kane energy is 1 eV or more lies 1.63 eV higher.", "Some polarisation reaches 1 per μm at 0.94 eV, and at 1.03 eV all of them do, a spread of 0.09 eV. The first polarisation lies along b and the last at 15° from c, 90° apart.", "Up to 8 eV, the mean ε₂, smoothed, has a peak of 13 at 2.2 eV.", "Light of 589 nm lies above the direct gap, so the index there is the real part of a complex one, which we haven't tested and which can change fast with the wavelength. The mean index doesn't rise from 656 nm to 486, where it is 3.73 and 2.89, so it has no Abbe number.", "Sunlight (AM1.5G) offers 54.7 mA/cm² above the band gap of 0.80 eV, of which a film 500 nm thick on a mirror, with no reflection at its front, absorbs 50.9 by direct transitions. With only the radiative loss of a perfect absorber with that gap, a film's efficiency would be 24.0%.", "The onsets share the error of HSE06's gap. In our tests on 27 semiconductors to which it gave under 1 eV, HSE06 missed the measured gap by 0.2 eV on average.", "The remaining notes are on the crystal's structure and ground state.", "At its size, the gap in r²SCAN is typically 20 to 40% too narrow, by our tests, and can be under half the real one."]}, "run_times": {"this_property": ["HSE06 single point with band energies (24 atoms, 12 k-points, bands at 9 k-points): 64 s on 32 vCPUs (AMD EPYC).", "r²SCAN single point with independent-particle optics, 2 runs (24 atoms, 40 k-points): 70 s (1 k-point for the optics, 101 empty bands) and 34 min (212 empty bands) on 16 vCPUs.", "Together these used 9.8 vCPU-hours."]}}